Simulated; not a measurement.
{"formula": "CsThBS4", "space_group": "P2_1/m", "property": "refractive index and optical absorption", "method": {"name": "r²SCAN+rVV10 by independent particles, moved to HSE06's gap, without excitons, local fields, phonons or spin–orbit coupling", "program": "dft", "known_error": "In our tests on 54 crystals with direct gaps over 1.2 eV, it missed the refractive index measured below the gap by 3% on average, while Abbe numbers were about a quarter too high, and absorption near the edge was often only half the measured."}, "notes": ["Local fields, which are strong in a molecule or a molecular ion, would lower the index most along its bonds, and can halve the birefringence.", "The onsets share the error of HSE06's gap. In our tests on 150 semiconductors to which it gave 1 to 4 eV, HSE06 missed the measured gap by 0.3 eV on average, and was up to about 1 eV too narrow in ionic ones.", "Coordinates of k are in the reciprocal axes of the conventional cell.", "The remaining notes are on the crystal's structure and ground state.", "The gap in r²SCAN+rVV10 is typically 20 to 30% too narrow, by our tests."], "values": {"refractive_index_at_long_wavelengths": 2.31, "electronic_permittivity": 5.34, "refractive_index_at_589_nm": 2.42, "refractive_index_at_589_nm_by_polarisation": {"nearly perpendicular to the ab plane": 2.34, "along b": 2.43, "at 6° from a": 2.48}, "birefringence_at_long_wavelengths": 0.105, "birefringence_at_589_nm": 0.139, "abbe_number": 16, "onset_of_direct_absorption_at_1_per_μm_eV": 3.6, "onset_above_band_gap_eV": 0.31, "onset_of_direct_absorption_at_10_per_μm_eV": 3.75, "direct_absorption_at_589_nm_per_μm": 0, "efficiency_of_an_ideal_solar_cell_0.5_μm_thick_by_direct_absorption_percent": 1.0}, "structure": {"cell": {"a": 5.996, "b": 6.489, "c": 9.158, "beta": 105.02}, "sites": [["Cs", "2e", 0.2394, 0.25, 0.4308], ["Th", "2e", 0.6889, 0.25, 0.9543], ["B", "2e", 0.1465, 0.25, 0.824], ["S", "2e", 0.171, 0.25, 0.0433], ["S", "2e", 0.8399, 0.25, 0.6966], ["S", "4f", 0.3149, 0.0065, 0.7884]], "relaxed_in": "r²SCAN+rVV10", "starting_structure": "a calculated one from the Alexandria database"}, "ground_state": {"method": "r²SCAN+rVV10", "program": "dft", "energy_above_hull_meV_per_atom": 0, "magnetic_order": "none"}, "notes_on_the_results": {"notes": ["Every transition is moved up by 0.58 eV, which makes the least direct gap 3.38 eV, as in HSE06. The band gap in HSE06 is 3.29 eV, and without phonons nothing is absorbed between the two.", "The transition across r²SCAN+rVV10's least direct gap, at a point near k = (0.14, 0, −0.5), is weak: its Kane energy 2|p|²/m is 0.04 eV, as a mean over polarisations. The first transition at that point whose mean Kane energy is 1 eV or more lies 1.12 eV higher.", "Some polarisation reaches 1 per μm at 3.57 eV, and at 3.70 eV all of them do, a spread of 0.12 eV. The first polarisation lies at 45° from a and the last at 20° from c, 80° apart.", "Up to 10 eV, the mean ε₂, smoothed by 0.1 eV, has peaks of 5.8 at 4.8 eV and 8.6 at 7.8 eV."]}, "run_times": {"this_property": ["HSE06 single point with band energies (14 atoms, 24 k-points, bands at 8 k-points): 14 s on 16 vCPUs (AMD EPYC).", "r²SCAN+rVV10 single point with independent-particle optics (14 atoms, 60 k-points, 136 bands, k·p interpolation between the k-points): 81 s on 4 vCPUs (Intel Xeon).", "r²SCAN+rVV10 single point with independent-particle optics (14 atoms, 60 k-points, 1 k-point for the optics, 53 empty bands): 36 s on 4 vCPUs (Intel Xeon).", "Together these used 12 vCPU-minutes."]}}